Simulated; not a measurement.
{"formula": "Ba3SrAm2Ir2O12", "space_group": "P-4", "property": "magnetic ground state among collinear orders", "method": {"name": "r²SCAN", "program": "dft", "known_error": "On compounds of Ce, Yb and the actinides in our tests, it told rightly whether a magnet has a net moment or is an antiferromagnet in 29 of 41, and gave moments to 30 of 43 that have no magnetic order."}, "notes": ["The moments are spins alone, and a site's is that within a sphere whose radius is about 0.4 of its atom's shortest bond. That holds only a third to three quarters of a 4d or 5d ion's spin.", "A label such as O1 counts that element's sites, in the structure's order.", "The values with spin–orbit coupling rest on a further run, with no atom moved and the spins started along c. All the others leave it out.", "The polarisation is averaged over about 0.1 eV.", "Nearly all the compounds of Am from which the hull is built are copies of like elements' compounds, so a missing competing phase is likelier than usual.", "A partly filled 5f shell has several states in r²SCAN, and a calculation can end in one that is up to 0.1 eV per atom above the lowest, with another gap and another ranking of the magnetic orders. In our tests against measurement, r²SCAN bound trivalent americium too weakly, by about 0.8 eV for each Am atom, and tetravalent by 0.4. So it can make americium divalent where it really isn't.", "The moments on americium are the spins alone, without the orbital moment. In trivalent americium, the usual kind, the orbital moment cancels the spin, so americium may really have no moment.", "Without a U, r²SCAN can turn an insulating oxide or halide with moments into a metal.", "The magnetic orders were compared without spin–orbit coupling, which is strong on Ir, and can change which is lowest.", "r²SCAN can give a metal moments that are too large, or that the real one lacks, and can choose the wrong order."], "caution": "Some of these results are doubtful; see the notes after them.", "structure": {"cell": {"a": 5.888, "c": 8.452}, "sites": [["Ba", "1a", 0, 0, 0], ["Ba", "1b", 0, 0, 0.5], ["Ba", "1c", 0.5, 0.5, 0], ["Sr", "1d", 0.5, 0.5, 0.5], ["Am", "2g", 0, 0.5, 0.2515], ["Ir", "2g", 0, 0.5, 0.7479], ["O", "2g", 0, 0.5, 0.5145], ["O", "2g", 0, 0.5, 0.9842], ["O", "4h", 0.2037, 0.23, 0.7493], ["O", "4h", 0.2753, 0.6991, 0.7423]], "relaxed_in": "r²SCAN", "starting_structure": "a guess, made by putting other elements into another crystal's structure, with its cell estimated from like compounds, by learned potentials and a fit to DFT's volumes"}, "values": {"magnetic_order": "ferrimagnetic", "kind_of_order_is_decided_in_this_method": true, "net_moment_μB_per_formula_unit": 8.0, "magnetisation_T": 0.32, "site_moments_μB": {"Am": 4.82, "Ir": -0.59, "O1": -0.12, "O3": -0.1, "O4": -0.1, "O2": -0.11}, "spin_polarisation_at_fermi_level_percent": 100, "whole_band_gap_of_the_insulating_spin_eV": 2.93, "with_spin_orbit": {"sizes_of_spin_moments_μB": {"Am": 4.56, "Ir": 0.49}, "net_spin_moment_μB_per_formula_unit": 7.92}, "without_it_on_the_same_k_points": {"sizes_of_spin_moments_μB": {"Am": 4.82, "Ir": 0.59}, "net_spin_moment_μB_per_formula_unit": 8.0}, "list_of_orders": [{"order": "the ground state's order (spins opposed in all of the Am–Ir pairs at 4.16 Å, all at 4.20 Å, all at 4.26 Å and none of the Ir–Ir pairs at 5.91 Å)", "energy_meV_per_magnetic_atom": 0}, {"order": "spins opposed in all of the Am–Ir pairs at 4.16 Å, all at 4.20 Å, none at 4.26 Å and none of the Ir–Ir pairs at 5.91 Å", "energy_meV_per_magnetic_atom": 44}, {"order": "spins opposed in all of the Am–Ir pairs at 4.16 Å, none at 4.20 Å, all at 4.26 Å and all of the Ir–Ir pairs at 5.91 Å", "energy_meV_per_magnetic_atom": 50}]}, "ground_state": {"method": "r²SCAN", "program": "dft", "energy_above_hull_meV_per_atom": 8}, "notes_on_the_results": {"notes": ["By their coarse meshes of k-points, the list's energies can be several meV off.", "The crystal's relaxation began in space group P1 with 20 atoms in the primitive cell, and ended within 0.03 Å of the higher symmetry of space group P-4.", "Spins are opposed in all of the Am–Ir pairs at 4.16 Å and in all at 4.20 Å. The pairs that O bridges at over 140° are Am–O–Ir at 4.16 to 4.26 Å (162 to 180°), all opposed.", "This is the lowest state found from 11 collinear starts. The list's distances and energies, per Am or Ir atom, are from rougher runs with fewer k-points, on the structure relaxed from parallel spins. Some spins of a parallel start turned over by themselves, so there is no relaxed parallel state to compare with. The list leaves out further states, from +69 up.", "It is a half-metal, with its gap in the minority spin. r²SCAN puts the filled 5f levels of americium too high and the empty ones too low, which can close a gap, and then makes its magnetic order and spin polarisation unreliable."]}}